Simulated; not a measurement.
{"formula": "Nb13Pt3", "space_group": "Amm2", "property": "Bader charges", "method": {"name": "r²SCAN, with Bader's analysis of the density", "program": "our DFT code", "known_error": "In our tests on over 100 crystals, our DFT code's and VASP's mean charges of an element differed by 0.01 e in the median, and by about 0.3 e at most, in perchlorates, where our DFT code's match a calculation with all the electrons."}, "notes": ["Sites are numbered by element in the order of the structure's list, and are given only where an element's atoms differ by 0.05 e or more.", "A Bader charge is not an oxidation state: in a salt it's usually smaller, and in an alloy it also counts how the atoms share the space.", "Our own script averages the atoms' charges, and gives any maximum of the density on a bond between two like atoms of a non-metal or metalloid to those atoms.", "Electrons between the atoms, as in an electride, count as an atom's unless the density has a maximum there.", "The values leave out spin–orbit coupling."], "caution": "The crystal's structure or ground state is in some doubt; see the notes after the results.", "structure": {"cell": {"a": 6.668, "b": 9.209, "c": 9.084}, "sites": [["Nb", "2a", 0, 0, 0], ["Nb", "2a", 0, 0, 0.4916], ["Nb", "2b", 0.5, 0, 0.5028], ["Nb", "4c", 0.2484, 0, 0.745], ["Nb", "4d", 0, 0.2461, 0.7458], ["Nb", "4e", 0.5, 0.2441, 0.2431], ["Nb", "8f", 0.2495, 0.2489, 0.9983], ["Pt", "2b", 0.5, 0, 0.9819], ["Pt", "4c", 0.2538, 0, 0.2537]], "relaxed_in": "r²SCAN", "starting_structure": "a calculated one from the Alexandria database"}, "values": {"mean_charges_e": {"Nb": 0.36, "Pt": -1.54}, "charges_of_unlike_sites_e": {"Nb1": 0.42, "Nb2": 0.4, "Nb3": 0.38, "Nb4": 0.2, "Nb5": 0.34, "Nb6": 0.51, "Nb7": 0.33}, "mean_basin_volumes_Å3": {"Nb": 16.4, "Pt": 22.0}}, "ground_state": {"method": "r²SCAN", "program": "our DFT code", "energy_above_hull_meV_per_atom": 92, "magnetic_order": "none"}, "notes_on_the_results": {"notes": ["The remaining notes are on the crystal's structure and ground state.", "The crystal lies 92 meV per atom above another structure of this formula, one from our own calculations in space group Fm-3."]}, "run_times": {"this_property": ["Our DFT code, r²SCAN single point with Bader charges (16 atoms, 320 k-points): 34 s on 16 vCPUs (AMD EPYC)."]}}